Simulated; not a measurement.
{"formula": "C6H12PN3", "space_group": "R3m", "property": "effective masses", "method": {"name": "r²SCAN+rVV10 without spin–orbit coupling or phonons, as the bare bands' conductivity masses, averaged over each edge's carriers at 300 K", "program": "The DFT code and BoltzTraP2 26.3.1", "known_error": "We have no test on crystals of molecules, whose masses depend strongly on the functional, and whose real carriers often hop as small polarons."}, "notes": ["A carrier's mass is the harmonic mean over directions.", "The distance to the next band is the least at one k-point, among the states within 0.1 eV of the edge.", "Coordinates of k are in the reciprocal axes of the conventional cell.", "The remaining notes are on the crystal's structure and ground state.", "In a crystal of molecules, the gap in r²SCAN+rVV10 was typically 35 to 45% narrower than by G₀W₀ in our tests."], "caution": "Some of these results are doubtful; see the notes after them.", "values": {"electron_mass_mₑ": 0.86, "electron_masses_by_direction_mₑ": {"in the ab plane": 0.89, "along c": 0.81}, "electron_density_of_states_mass_mₑ": 1.8, "effective_density_of_conduction_states_at_300_K_per_cm3": 6.2e+19, "conduction_bottom_at": "zone-boundary point k = (0.5, 0, 0.5)", "distance_to_the_next_conduction_band_eV": 0.6, "hole_mass_mₑ": 2.5, "hole_masses_by_direction_mₑ": {"in the ab plane": 1.9, "along c": 5.4}, "hole_density_of_states_mass_mₑ": 10, "effective_density_of_valence_states_at_300_K_per_cm3": 8e+20, "valence_top_at": "zone-boundary point k = (0.5, 0.5, 0)", "distance_to_the_next_valence_band_eV": 0.0}, "structure": {"cell": {"a": 9.339, "c": 6.889}, "sites": [["C", "9b", 0.0847, 0.9153, 0], ["C", "9b", 0.2343, 0.7657, 0.3906], ["H", "9b", 0.0841, 0.9159, 0.1589], ["H", "9b", 0.1486, 0.8514, 0.9472], ["H", "18c", 0.1038, 0.3982, 0.3496], ["P", "3a", 0, 0, 0.582], ["N", "9b", 0.2456, 0.7544, 0.6018]], "relaxed_in": "r²SCAN+rVV10", "starting_structure": "a measured one from the Crystallography Open Database"}, "ground_state": {"method": "r²SCAN+rVV10", "program": "dft", "energy_above_hull_meV_per_atom": 231, "magnetic_order": "none"}, "notes_on_the_results": {"notes": ["HSE06 puts the valence top at zone-boundary point k = (0, 1, 0.5), so the holes' masses may differ from these.", "The remaining notes are on the crystal's structure and ground state.", "Its volume ends 7% smaller than in the measured structure from which it began. The calculation leaves out thermal and zero-point expansion."]}, "run_times": {"this_property": ["r²SCAN+rVV10 single point with band energies, 5 runs (22 atoms, 4×4×4 k-mesh): from 5 s (bands at 44 k-points) to 13 s (bands at 255 k-points) on 16 vCPUs (AMD EPYC), summing to 47 s.", "r²SCAN+rVV10 single point with band energies, 2 runs (22 atoms, 4×4×4 k-mesh): 7 s (bands at 10 k-points) and 7 s (bands at 1 k-point) on 4 vCPUs (AMD EPYC).", "BoltzTraP2, band interpolation and Boltzmann transport (22 atoms, 5 bands, 521 irreducible k-points): 24 s on 4 vCPUs (AMD EPYC).", "Together these used 15 vCPU-minutes."]}}